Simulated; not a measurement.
{"formula": "CrMn2FeN", "space_group": "P4/mmm", "property": "electric field gradients and quadrupole couplings", "method": {"name": "r²SCAN", "program": "dft", "known_error": "In our tests on 74 crystals, none a known magnet or with a U, 83 quadrupole couplings lay typically 10% from the measured ones, but small ones can be far off, and in four salts with nearly degenerate d orbitals Fe's Mössbauer splittings were mostly 1.6 to 3 times too large."}, "notes": ["The gradients are for atoms at rest. Vzz is the tensor's principal value of largest size. A coupling is the size of eQVzz/h, for the isotope's tabulated quadrupole moment Q (Stone, IAEA, INDC(NDS)-0833, 2021).", "The gradients are those of the magnetic state, whose order, uneven filling of the orbitals or slight distortion can give a site a gradient or an asymmetry that the structure's symmetry forbids. Where it makes a site's atoms differ, the largest is given. An NQR line leaves out the hyperfine field of that order, which would split it.", "The remaining notes are on the crystal's structure and ground state.", "r²SCAN can give a metal moments that are too large, or that the real one lacks, and can choose the wrong order.", "r²SCAN puts the magnetic metals Cr, Fe and Co too low in energy beside many of their compounds, so this crystal's energy above the hull may be too high."], "caution": "Some of these results are doubtful; see the notes after them.", "values": {"sites": {"Cr": {"Vzz_1e21_V_per_m2": -10.0, "asymmetry": 0.0, "isotope": "53Cr", "quadrupole_coupling_size_MHz": 36.3, "highest_NQR_line_MHz": 18.1}, "Mn": {"Vzz_1e21_V_per_m2": -5.67, "asymmetry": 0.17, "Vzz_axis": "at right angles to c (towards a neighbouring N)", "isotope": "55Mn", "quadrupole_coupling_size_MHz": 45.3, "highest_NQR_line_MHz": 13.5}, "Fe": {"Vzz_1e21_V_per_m2": -7.7, "asymmetry": 0.0}, "N": {"Vzz_1e21_V_per_m2": -2.01, "asymmetry": 0.0, "isotope": "14N", "quadrupole_coupling_size_MHz": 0.993, "highest_NQR_line_MHz": 0.745}}}, "structure": {"cell": {"a": 3.949, "c": 3.868}, "sites": [["Cr", "1a", 0, 0, 0], ["Mn", "2e", 0, 0.5, 0.5], ["Fe", "1c", 0.5, 0.5, 0], ["N", "1b", 0, 0, 0.5]], "relaxed_in": "r²SCAN", "starting_structure": "a calculated one from the Alexandria database"}, "ground_state": {"method": "r²SCAN", "program": "dft", "energy_above_hull_meV_per_atom": 136, "magnetic_order": "ferrimagnetic"}, "notes_on_the_results": {"notes": ["By Löwdin's projections, Mn's d orbitals hold 5.65 electrons, and dxy + dx²−y² − (dxz + dyz)/2 − dz² is +0.12, with z along the axis of Vzz. These counts move charge from anions to cations, so they compare only between sites with like neighbours, and to about 0.03 electron. A positive imbalance makes Vzz more positive, but uneven p orbitals, which aren't counted, often outweigh it.", "At Cr, Fe and N, a coarser mesh of k-points may change the gradient by up to a quarter, or by 0.04 × 10²¹ V/m² where it is small."]}, "run_times": {"this_property": ["r²SCAN single point with electric field gradients (5 atoms, 6,300 k-points, spin-polarised): 45 s on 16 vCPUs (AMD EPYC).", "r²SCAN single point with electric field gradients (5 atoms, 3,042 k-points, spin-polarised): 70 s on 4 vCPUs (AMD EPYC).", "r²SCAN single point (5 atoms, 1,458 k-points, spin-polarised): 46 s on 4 vCPUs (AMD EPYC).", "Together these used 20 vCPU-minutes."]}}